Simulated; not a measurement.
{"formula": "K4Rh3IrS8", "space_group": "R-3m", "property": "electric field gradients and quadrupole couplings", "method": {"name": "r²SCAN", "program": "dft", "known_error": "These runs use's own PAW data, which differ from the ground state's."}, "notes": ["The gradients are for atoms at rest. Vzz is the tensor's principal value of largest size. A coupling is the size of eQVzz/h, for the isotope's tabulated quadrupole moment Q (Stone, IAEA, INDC(NDS)-0833, 2021). A site's number counts its element's sites in the structure's order.", "Spin–orbit coupling is left out, which can move the gradients at and beside Ir. In our tests it moved some heavy elements' by next to nothing, and Bi's in Bi₂Se₃ by over half.", "The remaining notes are on the crystal's structure and ground state.", "The gap in r²SCAN is typically 20 to 30% too narrow, by our tests."], "values": {"sites": {"K1": {"Vzz_1e21_V_per_m2": -2.33, "asymmetry": 0.0, "isotope": "39K", "quadrupole_coupling_size_MHz": 3.4, "highest_NQR_line_MHz": 1.7}, "K2": {"Vzz_1e21_V_per_m2": -2.47, "asymmetry": 0.01, "isotope": "39K", "quadrupole_coupling_size_MHz": 3.61, "highest_NQR_line_MHz": 1.8}, "Rh": {"Vzz_1e21_V_per_m2": 2.42, "asymmetry": 0.07}, "Ir": {"Vzz_1e21_V_per_m2": 8.75, "asymmetry": 0.0, "Vzz_axis": "along c", "isotope": "191Ir", "quadrupole_coupling_size_MHz": 173, "highest_NQR_line_MHz": 86.3}, "S1": {"Vzz_1e21_V_per_m2": -4.9, "asymmetry": 0.0, "isotope": "33S", "quadrupole_coupling_size_MHz": 8.22, "highest_NQR_line_MHz": 4.11}, "S2": {"Vzz_1e21_V_per_m2": -5.42, "asymmetry": 0.22, "isotope": "33S", "quadrupole_coupling_size_MHz": 9.09, "highest_NQR_line_MHz": 4.58}}}, "structure": {"cell": {"a": 7.376, "c": 20.332}, "sites": [["K", "3a", 0, 0, 0], ["K", "9e", 0.5, 0, 0], ["Rh", "9d", 0.5, 0, 0.5], ["Ir", "3b", 0, 0, 0.5], ["S", "6c", 0, 0, 0.2231], ["S", "18h", 0.1664, 0.8336, 0.556]], "relaxed_in": "r²SCAN", "starting_structure": "a calculated one from the Alexandria database"}, "ground_state": {"method": "r²SCAN", "program": "dft", "energy_above_hull_meV_per_atom": 0, "magnetic_order": "none"}, "notes_on_the_results": {"notes": ["By Löwdin's projections in the DFT code, Ir's d orbitals hold 7.84 electrons, and dxy + dx²−y² − (dxz + dyz)/2 − dz² is −0.16, with z along the axis of Vzz. These counts move charge from anions to cations, so they compare only between sites with like neighbours, and to about 0.03 electron. A positive imbalance makes Vzz more positive, but uneven p orbitals, which aren't counted, often outweigh it.", "The gradient at Ir is less sure than the known error says."]}, "run_times": {"this_property": ["r²SCAN single point with electric field gradients (16 atoms, 5×5×5 k-mesh): 17 s on 4 vCPUs (Intel Xeon).", "r²SCAN single point (16 atoms, 5×5×5 k-mesh): 21 s on 4 vCPUs (Intel Xeon).", "Together these used 2.5 vCPU-minutes."]}}